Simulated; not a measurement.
{"property": "core-level binding energies and their shifts (XPS)", "surface": "bare monoclinic HfO₂(-111)", "species": "GeCl4 (germanium tetrachloride), after a reaction on the surface. It is split into Cl3Ge (bonded to the surface's Hf and O) and Cl (bonded to the surface's Hf). Within the adsorbate 1 Ge–Cl bond opened.", "structure_from": "r²SCAN+rVV10 in our DFT code relaxed it, after a search with a learned potential. That search was for the whole adsorbate and met this product on the way, so other products may lie lower, and the barrier to it wasn't calculated. In that functional it lies at -2.54 eV from the clean slab and the free adsorbate.", "series": ["Core levels of the products of the adsorption of the compounds MCl4 on bare monoclinic HfO₂(-111), changing the central atom M", "Core levels of the products of the adsorption of GeCl4 on bare oxides, changing the oxide", "Core levels of the products of the adsorption of GeCl4 on monoclinic HfO₂(-111), changing how the surface is ended"], "slab": "The slab was cut from the bulk crystal, with 3 trilayers, of which the lowest is held. Its back is bare and relaxed. Here its cell has 72 O, 36 Hf, Ge and 4 Cl in all, on 1.31 nm², which makes 0.76 of the added species per nm².", "definition": "A binding energy is the energy that takes one electron out of that atom's core shell, with the other electrons relaxed and the nuclei held, as in the main line of an X-ray photoelectron spectrum (XPS). It counts from the clean face's vacuum level, with the substrate's own lines held where they are on the clean face, as spectra are aligned in practice. A measured spectrum counts from the sample's Fermi level, and so lies several eV lower, so it's the distances between the lines here, the substrate's included, that compare with one. A shift is this line less the other, so that a positive one is a higher binding energy. Its initial-state part is the change in the depth of the shell's Kohn–Sham level without a hole, and its final-state part is the rest, which is negative where the hole is better screened. Satellites, multiplets and vibrations are left out.", "method": "Plane-wave PAW DFT in VASP 6.6.1, in r²SCAN, HSE06 and PBEsol, all on that one structure, with a cutoff of 450 eV, real-space projectors, Gaussian smearing of 0.05 eV, the Γ point, and the Coulomb kernel cut off across the vacuum. The PAW files are O, Hf_sv_GW, Ge_d and Cl_GW. Each energy is the difference of two self-consistent total energies, with and without the hole (ΔSCF). The hole is spherical and has no spin, and the rest of the core is frozen. The runs have no spin. The electron leaves the slab. Our own classical correction turns the thin slab, with a hole in every cell, into a thick solid with one hole. It treats the hole as a charge in a layered dielectric (after Komsa and Pasquarello, Phys. Rev. Lett. 110, 095505, 2013), whose permittivity is the slab's own answer to a field in r²SCAN. With a hole the bands' fillings are held, with few or no empty bands, so VASP's warnings of too few bands and of their order are expected. The energy is minimised until a step gains under 3 meV, or for at most 16 steps (twice, if those still gain over 30), in PBEsol from the ground state's orbitals, and then in each other functional from the last one's. That aims at the state which grows out of the ground state, though where the hole pulls an empty level down, electrons can drift into it. Ge's 3d shell is in the valence, so a hole in its 3p shell stands in for one in 3d. Charges are Bader's, from critic2, and count the hole's own. They're only a rough guide to a shift, since a hole makes its atom's basin swell, and the border between two atoms of one element moves easily. So a species' gain of Bader electrons overstates what the hole draws from the slab, most of all where its atom is bonded to the surface. A bond here is a distance within about 0.4 Å of the sum of two covalent radii.", "scale": "The calculation gives only differences, so each functional is made to match one measured line of each element, which no shift depends on: Ge 3d5/2 at 36.85 eV in GeH4 gas (our estimate from the unresolved doublet's 36.9 eV in Perry and Jolly, 1973, on a later calibration); Cl 2p3/2 at 207.39 eV in HCl gas (as given by Beach, 1985); Hf 4f7/2 at 14.2 eV from the Fermi level in hafnium (as given by the X-Ray Data Booklet), with HSE06 made to match r²SCAN on HfCl4 gas instead; O 1s at 539.9 eV in H2O gas (as given by Ozaki et al., 2016). ", "known_errors": "Our lab check was on OH, water and small molecules on oxides, half of them on TiO₂. r²SCAN missed 14 measured shifts between two lines of one element in one sample by 0.30 eV on average, or 11% of their mean size (HSE06 by 0.31 eV and PBEsol by 0.29 eV), and by 1.1 at most, and had the right sign in 14 of the 14 of 0.2 eV or more. It missed 4 distances between lines of unlike elements by 0.34 eV on average, or 0.16% (HSE06 by 0.26 eV and PBEsol by 0.53 eV), and by 0.5 at most. That met our own marks. It had no case like this one, with such a species on this sort of substrate, so these values' errors may be larger. A transition metal's own line in a compound is less sure: r²SCAN missed 6 measured shifts of Ti, Cr, Fe and Co between gases by 0.45 eV on average, or 18% (HSE06 by 0.30 eV). The scale of Hf is set in a metallic crystal, and carries over to other materials less well. On such scales r²SCAN's binding energies of gases were off from measurements by -0.1 to +0.1 eV for Sn, -1.2 to -0.3 eV for Ti, -1.1 to -0.3 eV for Cr, +0.3 to +0.4 eV for Fe and +0.2 to +0.9 eV for Co (at most 0.3%), and no other element was tested. A distance between such a line and another element's has that error too, and shifts between like compounds should be surer. On the molecules by which we chose the PAW files, r²SCAN's shifts differed on average from those of all-electron PySCF, whose whole core relaxes, by 0.04 eV for Ge (1%; 5 molecules; 0.10 eV in the final-state part alone), 0.09 eV for Cl (3%; 7 molecules; 0.03 eV in the final-state part alone), 0.04 eV for Hf (2%; 3 molecules; 0.25 eV in the final-state part alone) and 0.03 eV for O (2%; 8 molecules; 0.05 eV in the final-state part alone). In tests on a few insulators and semiconductors, a line moved by 0.03 eV on average and 0.16 at most with the holes twice as far apart, at the same coverage (21 holes, in PBEsol); by 0.03 eV on average and 0.10 at most with a thicker slab (9 holes, in PBEsol); by 0.01 eV on average and 0.08 at most with a finer k-mesh (15 holes, in PBEsol); by 0.03 eV on average and 0.13 at most with a cutoff of 600 eV and exact projectors (9 holes, in r²SCAN). Between our thin slabs of one compound, the distance of the substrate's own lines from each other varies by up to about 0.4 eV (0.7 in SrTiO₃). No shift of a surface species from a free molecule was checked against measurements, and such a one also has the error of the face's vacuum level. The lines are for this coverage, and include the field of the species in the other cells. In three PBEsol tests outside metals, a quarter of the coverage moved a line by 0.14 to 0.37 eV, or 14 to 27% of the species' change to the vacuum level. A line also depends on its structure: bonds 0.02 Å shorter moved one molecule's Hf 4f by 0.22 eV.", "substrate": {"about": "Its own lines are of a hole on one atom near the clean slab's middle, which is only 4 Å under its outermost atoms, moved by their initial-state shifts to the mean of that element's atoms there.", "binding_energy_eV": {"Hf 4f7/2": {"r²SCAN": 21.57, "HSE06": 21.54, "PBEsol": 21.24}, "O 1s": {"r²SCAN": 535.48, "HSE06": 535.48, "PBEsol": 535.65}}, "standard_deviation_of_those_atoms'_levels_in_r²SCAN_eV": {"Hf": 0.1, "O": 0.33}, "electronic_permittivity_in_the_slab's_middle_in_r²SCAN": 4.5, "change_of_the_vacuum_level_from_the_clean_face's_in_r²SCAN_eV": -0.02}, "lines": [{"line": "Ge 3d5/2", "atom": "Ge1", "which_is": "Ge in Cl3Ge, bonded to 3 Cl, and to O of the surface", "atoms_like_it_with_itself": 1, "bond_lengths_ang": {"Cl": [2.1, 2.16, 2.18], "surface O": [1.72]}, "height_over_the_clean_face's_outermost_heavy_atom_ang": 1.6, "doubt": "Its energy was slow to settle, probably as electrons drifted into a level that the hole pulls down. So every functional's value may include some or all of that transfer, and a measured line may be split, or lie higher. ", "binding_energy_eV": {"r²SCAN": 38.26, "HSE06": 38.43, "PBEsol": 38.06}, "shifts": [{"from": "free GeCl4's Ge bonded to 4 Cl", "eV": {"r²SCAN": -1.16, "HSE06": -1.09, "PBEsol": -1.2}, "initial-state_part_in_r²SCAN_eV": 0.04, "final-state_part_in_r²SCAN_eV": -1.2}], "in_r²SCAN": {"bader_charge_without_and_with_the_hole_e": [2.07, 2.13], "species'_gain_of_bader_electrons_with_the_hole": 0.31, "correction_for_the_hole's_images_already_included_eV": 2.63}}, {"line": "Cl 2p3/2", "atom": "Cl2", "which_is": "Cl, bonded to 2 Hf of the surface", "atoms_like_it_with_itself": 1, "bond_lengths_ang": {"surface Hf": [2.59, 2.99]}, "height_over_the_clean_face's_outermost_heavy_atom_ang": 0.9, "binding_energy_eV": {"r²SCAN": 203.51, "HSE06": 203.51, "PBEsol": 203.57}, "shifts": [{"from": "free GeCl4's Cl bonded to Ge", "eV": {"r²SCAN": -3.01, "HSE06": -3.03, "PBEsol": -2.94}, "initial-state_part_in_r²SCAN_eV": -1.56, "final-state_part_in_r²SCAN_eV": -1.45}], "in_r²SCAN": {"bader_charge_without_and_with_the_hole_e": [-0.72, 0.01], "species'_gain_of_bader_electrons_with_the_hole": 0.23, "correction_for_the_hole's_images_already_included_eV": 2.45}}, {"line": "Cl 2p3/2", "atom": "Cl3", "which_is": "Cl in Cl3Ge, bonded to Ge, and to Hf of the surface", "atoms_like_it_with_itself": 2, "bond_lengths_ang": {"Ge": [2.18], "surface Hf": [2.96]}, "height_over_the_clean_face's_outermost_heavy_atom_ang": 2.0, "binding_energy_eV": {"r²SCAN": 205.56, "HSE06": 205.6, "PBEsol": 205.52}, "shifts": [{"from": "free GeCl4's Cl bonded to Ge", "eV": {"r²SCAN": -0.96, "HSE06": -0.93, "PBEsol": -0.99}, "initial-state_part_in_r²SCAN_eV": 0.27, "final-state_part_in_r²SCAN_eV": -1.23}], "in_r²SCAN": {"bader_charge_without_and_with_the_hole_e": [-0.54, 0.1], "species'_gain_of_bader_electrons_with_the_hole": 0.19, "range_of_the_like_atoms'_initial-state_shifts_from_this_one_eV": [0.0, 0.23], "correction_for_the_hole's_images_already_included_eV": 2.67}}, {"line": "Cl 2p3/2", "atom": "Cl4", "which_is": "Cl in Cl3Ge, bonded to Ge", "atoms_like_it_with_itself": 1, "bond_lengths_ang": {"Ge": [2.1]}, "height_over_the_clean_face's_outermost_heavy_atom_ang": 3.2, "binding_energy_eV": {"r²SCAN": 205.64, "HSE06": 205.71, "PBEsol": 205.59}, "shifts": [{"from": "free GeCl4's Cl bonded to Ge", "eV": {"r²SCAN": -0.88, "HSE06": -0.83, "PBEsol": -0.92}, "initial-state_part_in_r²SCAN_eV": 0.21, "final-state_part_in_r²SCAN_eV": -1.09}], "in_r²SCAN": {"bader_charge_without_and_with_the_hole_e": [-0.46, 0.17], "species'_gain_of_bader_electrons_with_the_hole": 0.23, "correction_for_the_hole's_images_already_included_eV": 2.78}}, {"line": "Hf 4f7/2", "atom": "Hf5", "which_is": "surface Hf bonded to 6 O, and to Cl of the species", "atoms_like_it_with_itself": 4, "bond_lengths_ang": {"O": [2.05, 2.13, 2.14, 2.17, 2.19, 2.2], "species Cl": [2.59]}, "height_over_the_clean_face's_outermost_heavy_atom_ang": -1.3, "binding_energy_eV": {"r²SCAN": 21.68, "HSE06": 21.66, "PBEsol": 21.34}, "shifts": [{"from": "the substrate's own line", "eV": {"r²SCAN": 0.11, "HSE06": 0.12, "PBEsol": 0.1}, "initial-state_part_in_r²SCAN_eV": 0.09, "final-state_part_in_r²SCAN_eV": 0.02}], "in_r²SCAN": {"bader_charge_without_and_with_the_hole_e": [2.62, 2.74], "range_of_the_like_atoms'_initial-state_shifts_from_this_one_eV": [-0.24, 0.2], "correction_for_the_hole's_images_already_included_eV": 2.26}}, {"line": "O 1s", "atom": "O6", "which_is": "surface O bonded to 2 Hf, and to Ge of the species", "atoms_like_it_with_itself": 1, "bond_lengths_ang": {"Hf": [2.18, 2.26], "species Ge": [1.72]}, "height_over_the_clean_face's_outermost_heavy_atom_ang": 0.1, "binding_energy_eV": {"r²SCAN": 536.81, "HSE06": 536.81, "PBEsol": 536.87}, "shifts": [{"from": "the substrate's own line", "eV": {"r²SCAN": 1.32, "HSE06": 1.32, "PBEsol": 1.22}, "initial-state_part_in_r²SCAN_eV": 0.98, "final-state_part_in_r²SCAN_eV": 0.34}], "in_r²SCAN": {"bader_charge_without_and_with_the_hole_e": [-1.27, -0.78], "correction_for_the_hole's_images_already_included_eV": 2.48}}], "agreement_of_the_functionals": {"shifts_whose_sign_they_agree_on": 5, "shifts_whose_sign_they_disagree_on": 0, "other_shifts_within_0.1_eV_of_zero_in_one_or_more": 1, "their_mean_span": "0.08 eV, or 6% of the shifts' mean size"}, "clean_face's_top_atoms'_binding_energies_in_r²SCAN_eV": ["O bonded to 2 Hf, 0.0 Å deep: 534.35", "Hf bonded to 6 O, 1.4 Å deep: 21.67", "O bonded to 3 Hf, 0.5 Å deep: 535.17", "Hf bonded to 7 O, 1.4 Å deep: 21.33", "O bonded to 4 Hf, 2.2 Å deep: 535.37", "O bonded to 3 Hf, 1.0 Å deep: 535.04", "O bonded to 3 Hf, 2.5 Å deep: 535.28"], "structure": {"about": "In Å, with z along the outward normal. The atoms with lines are numbered, and the rest of the species and the slab's nearest atoms follow.", "cell_ang": [[11.87, 0.0, 0.0], [-4.945, 11.033, 0.0], [0.0, 0.0, 23.0]], "atoms": ["Ge1 0.00 0.00 0.00", "Cl2 2.16 -2.37 -0.72", "Cl3 -1.52 1.53 0.34", "Cl4 1.37 0.15 1.59", "Hf5 1.55 -3.50 -2.98", "O6 0.53 0.58 -1.53", "Cl -1.05 -1.88 0.08", "O -0.38 -4.03 -2.57", "O 1.90 -5.51 -3.58", "O 2.76 -1.95 -3.80", "O 3.58 -4.05 -2.44", "Hf 1.69 -0.16 -3.22", "O 0.33 -1.68 -3.07", "O 1.14 -3.61 -5.13", "Hf -1.13 1.67 -2.60", "O -0.04 0.91 -4.09", "O 0.30 3.22 -2.50", "O -2.19 -0.20 -2.25", "Hf -1.62 -2.30 -2.81", "O 3.47 -0.11 -2.16", "Hf 4.58 -2.08 -2.47", "O 2.59 1.81 -3.61", "O 2.77 -7.52 -2.14", "Hf 2.26 -5.44 -5.65", "Hf 2.44 -2.03 -5.93", "O -2.83 -3.87 -2.10", "O 3.55 -3.87 -5.84", "Hf 4.01 -6.00 -2.83"]}, "run_times": ["the ground state of a slab in VASP, in PBEsol and then r²SCAN and then HSE06, with its answer to a field (113 atoms): 2,392 s on 16 vCPUs (AMD EPYC).", "a core hole of a slab in VASP, in PBEsol and then r²SCAN and then HSE06, 6 runs (113 atoms): 1,809 to 2,489 s each on 16 vCPUs (AMD EPYC, Intel Xeon)."]}